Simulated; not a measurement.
{"series": "Core levels of the products of the adsorption of ZnEt2 on the metals, nitrides and oxides that meet in selective deposition", "what_changes": "the surface", "about": "These values are gathered from the members' own records, and the series may have further members that aren't given here. A pair of members is compared in the methods that have both. The methods disagree on it if two put it in opposite orders, each by more than any stated margin, and it's otherwise too close to tell if one is within that margin. Signs are counted likewise. A percentage is null where the mean size is within the margin. Agreement between methods doesn't show that they're right.", "quantities": [{"quantity": "Zn 2p3/2 binding energy from the Fermi level, in eV", "methods_and_checks": ["Plane-wave PAW DFT in VASP 6.6.1, as the difference of total energies with and without a core hole, corrected on a surface for the hole's periodic images. Each functional takes the same structure, which r²SCAN+rVV10 in our DFT code relaxed, mostly from a learned potential's proposal. Each element's binding energies are tied to one measured line, so the functionals' agreement on their size shows little, and it's their changes between members that test them. The runs have a frozen core, and on our test molecules r²SCAN's 2p shifts of Al, Si, P and S were on average 6 to 7% larger than all-electron PySCF's, by up to 0.6 eV, and some metals' were off by as large a share or more. A small shift whose initial- and final-state parts nearly cancel can be off by a larger one. A member with unlike atoms of an element gives the sort that its note names. Unless the quantity names an element, that atom can be of another element from one member to the next, as the one that binds comes first. Outside metals each face has its own zero, its vacuum level, so a change of binding energy between faces includes that of their potentials, and spectra wouldn't show it as it stands. Members can differ in their site and coverage, and their own records have the known errors."], "members": [{"member": "bare Cu(111)", "note": "2p3/2 of Zn in C2H5Zn, bonded to C, and to 3 Cu of the surface; its sort is unchecked against measurements", "r²SCAN": 1021.26, "RPBE": 1021.29, "PBEsol": 1021.26}, {"member": "Ru(0001), with a quarter layer of O in hcp hollows (2×2)", "note": "2p3/2 of Zn in C2H5Zn, bonded to C, and to 3 Ru of the surface; its sort is unchecked against measurements", "r²SCAN": 1021.15, "RPBE": 1021.15, "PBEsol": 1021.11}, {"member": "Mo(110), with half a layer of O in threefold hollows (2×1)", "note": "2p3/2 of Zn in C2H5Zn, bonded to C, and to 3 Mo of the surface; its sort is unchecked against measurements", "r²SCAN": 1021.39, "RPBE": 1021.39, "PBEsol": 1021.36}, {"member": "bare W(110)", "note": "2p3/2 of Zn in C2H5Zn, bonded to C, and to 3 W of the surface; its sort is unchecked against measurements", "r²SCAN": 1020.95, "RPBE": 1020.99, "PBEsol": 1020.99}], "agreement": {"margin": 0.1, "all methods": {"on_each_member's_sign": {"agree": 4, "disagree": 0}, "on_each_pair's_order": {"agree": 5, "disagree": 0, "too_close_to_tell": 1}}, "RPBE against r²SCAN": {"on_each_member's_sign": {"agree": 4, "disagree": 0}, "on_each_pair's_order": {"agree": 5, "disagree": 0, "too_close_to_tell": 1}, "mean_difference": 0.0175, "mean_absolute_difference_as_percent_of_the_mean_size": 0.0, "mean_absolute_difference_in_changes_between_members_as_percent_of_their_mean_size": 10.5}, "PBEsol against r²SCAN": {"on_each_member's_sign": {"agree": 4, "disagree": 0}, "on_each_pair's_order": {"agree": 5, "disagree": 0, "too_close_to_tell": 1}, "mean_difference": -0.0075, "mean_absolute_difference_as_percent_of_the_mean_size": 0.0, "mean_absolute_difference_in_changes_between_members_as_percent_of_their_mean_size": 18.9}}}, {"quantity": "shift from free ZnEt2's Zn bonded to 2 C, in eV", "methods_and_checks": ["Plane-wave PAW DFT in VASP 6.6.1, as the difference of total energies with and without a core hole, corrected on a surface for the hole's periodic images. Each functional takes the same structure, which r²SCAN+rVV10 in our DFT code relaxed, mostly from a learned potential's proposal. Each element's binding energies are tied to one measured line, so the functionals' agreement on their size shows little, and it's their changes between members that test them. The runs have a frozen core, and on our test molecules r²SCAN's 2p shifts of Al, Si, P and S were on average 6 to 7% larger than all-electron PySCF's, by up to 0.6 eV, and some metals' were off by as large a share or more. A small shift whose initial- and final-state parts nearly cancel can be off by a larger one. A member with unlike atoms of an element gives the sort that its note names. Unless the quantity names an element, that atom can be of another element from one member to the next, as the one that binds comes first. Outside metals each face has its own zero, its vacuum level, so a change of binding energy between faces includes that of their potentials, and spectra wouldn't show it as it stands. Members can differ in their site and coverage, and their own records have the known errors."], "members": [{"member": "bare Cu(111)", "note": "2p3/2 of Zn in C2H5Zn, bonded to C, and to 3 Cu of the surface; counted from free ZnEt2's Zn bonded to 2 C; its sort is unchecked against measurements", "r²SCAN": -2.31, "RPBE": -2.37, "PBEsol": -2.18}, {"member": "Ru(0001), with a quarter layer of O in hcp hollows (2×2)", "note": "2p3/2 of Zn in C2H5Zn, bonded to C, and to 3 Ru of the surface; counted from free ZnEt2's Zn bonded to 2 C; its sort is unchecked against measurements", "r²SCAN": -2.06, "RPBE": -2.11, "PBEsol": -1.95}, {"member": "Mo(110), with half a layer of O in threefold hollows (2×1)", "note": "2p3/2 of Zn in C2H5Zn, bonded to C, and to 3 Mo of the surface; counted from free ZnEt2's Zn bonded to 2 C; its sort is unchecked against measurements", "r²SCAN": -1.93, "RPBE": -1.98, "PBEsol": -1.85}, {"member": "bare W(110)", "note": "2p3/2 of Zn in C2H5Zn, bonded to C, and to 3 W of the surface; counted from free ZnEt2's Zn bonded to 2 C; its sort is unchecked against measurements", "r²SCAN": -2.55, "RPBE": -2.6, "PBEsol": -2.46}], "agreement": {"margin": 0.1, "all methods": {"on_each_member's_sign": {"agree": 4, "disagree": 0}, "on_each_pair's_order": {"agree": 5, "disagree": 0, "too_close_to_tell": 1}}, "RPBE against r²SCAN": {"on_each_member's_sign": {"agree": 4, "disagree": 0}, "on_each_pair's_order": {"agree": 6, "disagree": 0}, "mean_difference": -0.0525, "mean_absolute_difference_as_percent_of_the_mean_size": 2.4, "mean_absolute_difference_in_changes_between_members_as_percent_of_their_mean_size": 1.4}, "PBEsol against r²SCAN": {"on_each_member's_sign": {"agree": 4, "disagree": 0}, "on_each_pair's_order": {"agree": 5, "disagree": 0, "too_close_to_tell": 1}, "mean_difference": 0.102, "mean_absolute_difference_as_percent_of_the_mean_size": 4.6, "mean_absolute_difference_in_changes_between_members_as_percent_of_their_mean_size": 8.1}}}, {"quantity": "C 1s binding energy from the Fermi level, in eV", "methods_and_checks": ["Plane-wave PAW DFT in VASP 6.6.1, as the difference of total energies with and without a core hole, corrected on a surface for the hole's periodic images. Each functional takes the same structure, which r²SCAN+rVV10 in our DFT code relaxed, mostly from a learned potential's proposal. Each element's binding energies are tied to one measured line, so the functionals' agreement on their size shows little, and it's their changes between members that test them. The runs have a frozen core, and on our test molecules r²SCAN's 2p shifts of Al, Si, P and S were on average 6 to 7% larger than all-electron PySCF's, by up to 0.6 eV, and some metals' were off by as large a share or more. A small shift whose initial- and final-state parts nearly cancel can be off by a larger one. A member with unlike atoms of an element gives the sort that its note names. Unless the quantity names an element, that atom can be of another element from one member to the next, as the one that binds comes first. Outside metals each face has its own zero, its vacuum level, so a change of binding energy between faces includes that of their potentials, and spectra wouldn't show it as it stands. Members can differ in their site and coverage, and their own records have the known errors."], "members": [{"member": "bare Cu(111)", "note": "1s of C in C2H5, bonded to 2 H and C, and to 3 Cu of the surface; its sort is unchecked against measurements", "r²SCAN": 283.66, "RPBE": 283.76, "PBEsol": 283.84}, {"member": "Ru(0001), with a quarter layer of O in hcp hollows (2×2)", "note": "1s of C in C2H5, bonded to 2 H and C, and to 2 Ru of the surface; its sort is unchecked against measurements", "r²SCAN": 283.75, "RPBE": 283.84, "PBEsol": 283.92}, {"member": "Mo(110), with half a layer of O in threefold hollows (2×1)", "note": "1s of C in C2H5, bonded to 2 H and C, and to 2 Mo of the surface; its sort is unchecked against measurements", "r²SCAN": 283.46, "RPBE": 283.55, "PBEsol": 283.65}, {"member": "bare W(110)", "note": "1s of C in C2H5, bonded to 2 H and C, and to 3 W of the surface; its sort is unchecked against measurements", "r²SCAN": 284.81, "RPBE": 284.86, "PBEsol": 284.94}], "agreement": {"margin": 0.1, "all methods": {"on_each_member's_sign": {"agree": 4, "disagree": 0}, "on_each_pair's_order": {"agree": 5, "disagree": 0, "too_close_to_tell": 1}}, "RPBE against r²SCAN": {"on_each_member's_sign": {"agree": 4, "disagree": 0}, "on_each_pair's_order": {"agree": 5, "disagree": 0, "too_close_to_tell": 1}, "mean_difference": 0.0825, "mean_absolute_difference_as_percent_of_the_mean_size": 0.0, "mean_absolute_difference_in_changes_between_members_as_percent_of_their_mean_size": 3.6}, "PBEsol against r²SCAN": {"on_each_member's_sign": {"agree": 4, "disagree": 0}, "on_each_pair's_order": {"agree": 5, "disagree": 0, "too_close_to_tell": 1}, "mean_difference": 0.167, "mean_absolute_difference_as_percent_of_the_mean_size": 0.1, "mean_absolute_difference_in_changes_between_members_as_percent_of_their_mean_size": 4.6}}}, {"quantity": "shift from free ZnEt2's C bonded to 2 H, C and Zn, in eV", "methods_and_checks": ["Plane-wave PAW DFT in VASP 6.6.1, as the difference of total energies with and without a core hole, corrected on a surface for the hole's periodic images. Each functional takes the same structure, which r²SCAN+rVV10 in our DFT code relaxed, mostly from a learned potential's proposal. Each element's binding energies are tied to one measured line, so the functionals' agreement on their size shows little, and it's their changes between members that test them. The runs have a frozen core, and on our test molecules r²SCAN's 2p shifts of Al, Si, P and S were on average 6 to 7% larger than all-electron PySCF's, by up to 0.6 eV, and some metals' were off by as large a share or more. A small shift whose initial- and final-state parts nearly cancel can be off by a larger one. A member with unlike atoms of an element gives the sort that its note names. Unless the quantity names an element, that atom can be of another element from one member to the next, as the one that binds comes first. Outside metals each face has its own zero, its vacuum level, so a change of binding energy between faces includes that of their potentials, and spectra wouldn't show it as it stands. Members can differ in their site and coverage, and their own records have the known errors."], "members": [{"member": "bare Cu(111)", "note": "1s of C in C2H5, bonded to 2 H and C, and to 3 Cu of the surface; counted from free ZnEt2's C bonded to 2 H, C and Zn; its sort is unchecked against measurements", "r²SCAN": -0.94, "RPBE": -1.06, "PBEsol": -0.85}, {"member": "Ru(0001), with a quarter layer of O in hcp hollows (2×2)", "note": "1s of C in C2H5, bonded to 2 H and C, and to 2 Ru of the surface; counted from free ZnEt2's C bonded to 2 H, C and Zn; its sort is unchecked against measurements", "r²SCAN": -0.49, "RPBE": -0.58, "PBEsol": -0.39}, {"member": "Mo(110), with half a layer of O in threefold hollows (2×1)", "note": "1s of C in C2H5, bonded to 2 H and C, and to 2 Mo of the surface; counted from free ZnEt2's C bonded to 2 H, C and Zn; its sort is unchecked against measurements", "r²SCAN": -0.9, "RPBE": -0.98, "PBEsol": -0.81}, {"member": "bare W(110)", "note": "1s of C in C2H5, bonded to 2 H and C, and to 3 W of the surface; counted from free ZnEt2's C bonded to 2 H, C and Zn; its sort is unchecked against measurements", "r²SCAN": 0.27, "RPBE": 0.11, "PBEsol": 0.24}], "agreement": {"margin": 0.1, "all methods": {"on_each_member's_sign": {"agree": 4, "disagree": 0}, "on_each_pair's_order": {"agree": 5, "disagree": 0, "too_close_to_tell": 1}}, "RPBE against r²SCAN": {"on_each_member's_sign": {"agree": 4, "disagree": 0}, "on_each_pair's_order": {"agree": 5, "disagree": 0, "too_close_to_tell": 1}, "mean_difference": -0.113, "mean_absolute_difference_as_percent_of_the_mean_size": 17.3, "mean_absolute_difference_in_changes_between_members_as_percent_of_their_mean_size": 6.7}, "PBEsol against r²SCAN": {"on_each_member's_sign": {"agree": 4, "disagree": 0}, "on_each_pair's_order": {"agree": 5, "disagree": 0, "too_close_to_tell": 1}, "mean_difference": 0.0625, "mean_absolute_difference_as_percent_of_the_mean_size": 11.9, "mean_absolute_difference_in_changes_between_members_as_percent_of_their_mean_size": 9.7}}}, {"quantity": "shift from free ZnEt2's C bonded to 3 H and C, in eV", "methods_and_checks": ["Plane-wave PAW DFT in VASP 6.6.1, as the difference of total energies with and without a core hole, corrected on a surface for the hole's periodic images. Each functional takes the same structure, which r²SCAN+rVV10 in our DFT code relaxed, mostly from a learned potential's proposal. Each element's binding energies are tied to one measured line, so the functionals' agreement on their size shows little, and it's their changes between members that test them. The runs have a frozen core, and on our test molecules r²SCAN's 2p shifts of Al, Si, P and S were on average 6 to 7% larger than all-electron PySCF's, by up to 0.6 eV, and some metals' were off by as large a share or more. A small shift whose initial- and final-state parts nearly cancel can be off by a larger one. A member with unlike atoms of an element gives the sort that its note names. Unless the quantity names an element, that atom can be of another element from one member to the next, as the one that binds comes first. Outside metals each face has its own zero, its vacuum level, so a change of binding energy between faces includes that of their potentials, and spectra wouldn't show it as it stands. Members can differ in their site and coverage, and their own records have the known errors."], "members": [{"member": "bare Cu(111)", "note": "1s of C in C2H5, bonded to 3 H and C; counted from free ZnEt2's C bonded to 3 H and C; its sort is unchecked against measurements", "r²SCAN": -1.18, "RPBE": -1.33, "PBEsol": -1.17}, {"member": "Ru(0001), with a quarter layer of O in hcp hollows (2×2)", "note": "1s of C in C2H5, bonded to 3 H and C; counted from free ZnEt2's C bonded to 3 H and C; its sort is unchecked against measurements", "r²SCAN": -0.78, "RPBE": -0.92, "PBEsol": -0.76}, {"member": "Mo(110), with half a layer of O in threefold hollows (2×1)", "note": "1s of C in C2H5, bonded to 3 H and C; counted from free ZnEt2's C bonded to 3 H and C; its sort is unchecked against measurements", "r²SCAN": -1.18, "RPBE": -1.27, "PBEsol": -1.13}, {"member": "bare W(110)", "note": "1s of C in C2H5, bonded to 3 H and C, and to W of the surface; counted from free ZnEt2's C bonded to 3 H and C; its sort is unchecked against measurements", "r²SCAN": -0.49, "RPBE": -0.67, "PBEsol": -0.52}], "agreement": {"margin": 0.1, "all methods": {"on_each_member's_sign": {"agree": 4, "disagree": 0}, "on_each_pair's_order": {"agree": 5, "disagree": 0, "too_close_to_tell": 1}}, "RPBE against r²SCAN": {"on_each_member's_sign": {"agree": 4, "disagree": 0}, "on_each_pair's_order": {"agree": 5, "disagree": 0, "too_close_to_tell": 1}, "mean_difference": -0.14, "mean_absolute_difference_as_percent_of_the_mean_size": 15.4, "mean_absolute_difference_in_changes_between_members_as_percent_of_their_mean_size": 11.3}, "PBEsol against r²SCAN": {"on_each_member's_sign": {"agree": 4, "disagree": 0}, "on_each_pair's_order": {"agree": 5, "disagree": 0, "too_close_to_tell": 1}, "mean_difference": 0.0125, "mean_absolute_difference_as_percent_of_the_mean_size": 3.0, "mean_absolute_difference_in_changes_between_members_as_percent_of_their_mean_size": 10.1}}}, {"quantity": "shift from the substrate's own line, of a surface atom that the species has changed, in eV", "methods_and_checks": ["Plane-wave PAW DFT in VASP 6.6.1, as the difference of total energies with and without a core hole, corrected on a surface for the hole's periodic images. Each functional takes the same structure, which r²SCAN+rVV10 in our DFT code relaxed, mostly from a learned potential's proposal. Each element's binding energies are tied to one measured line, so the functionals' agreement on their size shows little, and it's their changes between members that test them. The runs have a frozen core, and on our test molecules r²SCAN's 2p shifts of Al, Si, P and S were on average 6 to 7% larger than all-electron PySCF's, by up to 0.6 eV, and some metals' were off by as large a share or more. A small shift whose initial- and final-state parts nearly cancel can be off by a larger one. A member with unlike atoms of an element gives the sort that its note names. Unless the quantity names an element, that atom can be of another element from one member to the next, as the one that binds comes first. Outside metals each face has its own zero, its vacuum level, so a change of binding energy between faces includes that of their potentials, and spectra wouldn't show it as it stands. Members can differ in their site and coverage, and their own records have the known errors."], "members": [{"member": "bare Cu(111)", "note": "2p3/2 of surface Cu bonded to 9 Cu, and to C of the species; its sort is unchecked against measurements", "r²SCAN": -0.18, "RPBE": -0.18, "PBEsol": -0.17}, {"member": "Ru(0001), with a quarter layer of O in hcp hollows (2×2)", "note": "3d5/2 of surface Ru bonded to O and 9 Ru, and to C of the species; its sort is unchecked against measurements", "r²SCAN": 0.17, "RPBE": 0.15, "PBEsol": 0.15}, {"member": "Mo(110), with half a layer of O in threefold hollows (2×1)", "note": "3d5/2 of surface Mo bonded to O and 10 Mo, and to C of the species; its sort is unchecked against measurements", "r²SCAN": 0.25, "RPBE": 0.2, "PBEsol": 0.2}, {"member": "bare W(110)", "note": "4f7/2 of surface W bonded to H and 10 W, and to 2 C of the species; its sort is unchecked against measurements", "r²SCAN": -0.04, "RPBE": -0.03, "PBEsol": -0.03}], "agreement": {"margin": 0.1, "all methods": {"on_each_member's_sign": {"agree": 3, "disagree": 0, "too_close_to_tell": 1}, "on_each_pair's_order": {"agree": 5, "disagree": 0, "too_close_to_tell": 1}}, "RPBE against r²SCAN": {"on_each_member's_sign": {"agree": 3, "disagree": 0, "too_close_to_tell": 1}, "on_each_pair's_order": {"agree": 5, "disagree": 0, "too_close_to_tell": 1}, "mean_difference": -0.015, "mean_absolute_difference_as_percent_of_the_mean_size": 12.5, "mean_absolute_difference_in_changes_between_members_as_percent_of_their_mean_size": 13.3}, "PBEsol against r²SCAN": {"on_each_member's_sign": {"agree": 3, "disagree": 0, "too_close_to_tell": 1}, "on_each_pair's_order": {"agree": 5, "disagree": 0, "too_close_to_tell": 1}, "mean_difference": -0.0125, "mean_absolute_difference_as_percent_of_the_mean_size": 14.1, "mean_absolute_difference_in_changes_between_members_as_percent_of_their_mean_size": 14.0}}}]}